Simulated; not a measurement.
{"material": "amorphous SiO₂/largely crystalline HfO₂ with an oxide layer of 50% Ba and 50% In, at 3.6×10¹⁴ cations/cm²", "family": "thinner and thicker dipole layers between amorphous silica and largely crystalline hafnia", "design": {"dopant": "Ba", "codopant": "In", "share": 50, "cations": 4}, "added_cations_1e14_per_cm2": {"Ba": 1.81, "In": 1.81}, "method": "Learned potentials made this structure. NEP89 quenched the two films, and PET-MAD relaxed them, and then, with every mass set to 25 u, melted the middle of the stack at 5000 K, held it at 3200 K for 4.5 ps, cooled it to 1400 K in 9 ps and then to 100 K, and relaxed it. r²SCAN at 500 eV (PAW, Γ point, dipole correction) then relaxed it for up to 12 steps, towards 0.12 eV/Å. Atoms tagged 0 stayed where the potentials put them, and those tagged 2 moved as one body. The undoped stacks' and crystalline oxides' values were calculated beforehand in the DFT code, with the same PAW files. A threshold shift is the vacuum step of a blank, which is the same stack with a layer of HfO₂, less this stack's. The blank's layer has as many cations as this one. What HSE06 adds to the blank is taken from a blank with eight. No cell was tested for whether bonds still join the silica to the hafnia.", "check_against_measurements": "At this dose the method failed its check. With La, Al and Y, mean shifts from the blank were 0.165 V off, where predicting no shift gives 0.166, though the three came out in the measured order. From the stack with no layer, which wasn't the check's zero, they were 0.05 V off. The measured values were interpolated or scaled from other doses, and the other elements and quantities are unchecked at this one. No measured shift was compared for Ba. No measured shift was compared for In.", "limits": "There is no silicon channel, gate metal or fixed charge, and the layer was put at the interface by hand. The potentials have no explicit long-range electrostatics. PET-MAD's energies favour large dipoles more than r²SCAN's do, so it probably exaggerates differences between layers. The slab's free faces can set its gap. The melt's height is fixed by an assumed volume for each oxide, which the added thickness mostly repeats.", "note": "This is one small glass. Its step scatters from glass to glass by 0.6 to 1.2 V, depending on the layer, so only the mean of many is a prediction. A state's shares are as the DFT code divides it among the atoms, and another division would give other shares.", "zero_of_the_shifts": "The blank only adds HfO₂ to HfO₂, which should shift nothing, yet its vacuum step lies 0.21 ± 0.05 V from that of the stack with no layer, for an unknown cause. So the zero of these shifts is unsure by about that much, and those from the blank were mostly more negative than the measured ones.", "threshold_shift_of_all_cells_V": {"mean": -0.468, "standard_error": 0.082, "cells": 128, "mean_from_the_stack_with_no_layer": -0.255}, "r2SCAN": {"vacuum_step_hafnia_less_silica_eV": 0.141, "slab_gap_eV": 3.657, "highest_filled_state_shares": {"Si": 0.0, "O": 0.95, "Hf": 0.05, "In": 0.0, "Ba": 0.0}, "lowest_empty_state_shares": {"Si": 0.14, "O": 0.65, "Hf": 0.08, "In": 0.1, "Ba": 0.03}, "threshold_shift_V": -0.744, "largest_force_left_eV_per_angstrom": 0.09, "dopants": {"Ba": {"effective_coordination_number": 5.67, "oxygen_bond_angstrom": 2.692, "share_of_its_oxygens_on_Si": 0.42, "share_of_its_oxygens_on_Hf": 0.58}, "In": {"effective_coordination_number": 4.13, "oxygen_bond_angstrom": 2.084, "share_of_its_oxygens_on_Si": 0.12, "share_of_its_oxygens_on_Hf": 0.88}}, "Si_O_Si_bridges": 45, "oxygens_on_one_Si": 6, "O_O_bonds": 0}, "structure_from_the_learned_potentials": {"cell_angstrom": [10.5, 10.5, 28.0], "elements": "Si Si O O O O O Si O O Si O O O Si O O O Si O O Si Si O O O O Si O O O O Si O Si O Si O Si O O O O O Si O Si Si Si O O Si Si O O O O O O Si O O O O O Si O Si Si O Si O O O O Hf O Hf Hf Hf O O O O O O Hf Hf Hf O O O Hf Hf Hf O O O O O Hf O O O O Hf Hf O O Hf O Hf O O O Hf Hf O O O Hf Hf O O Hf O Hf Hf O Hf O Hf O O O O O O O O O O O O In O Ba O Ba O O O In", "tags": "000111010100000011001001000110110001111011011111100000000101101100010110222122122112112112122112112122221111222212121212121111222122111111112222111111111", "positions_angstrom": [[7.484, 8.54, 6.409], [7.099, 0.85, 6.398], [1.597, 6.34, 6.067], [3.754, 1.253, 14.472], [4.808, 5.067, 12.055], [7.976, 1.173, 11.52], [4.735, 9.194, 9.076], [3.018, 9.392, 11.954], [6.748, 2.186, 5.531], [0.104, 1.12, 11.368], [2.865, 2.581, 6.534], [6.34, 3.605, 7.642], [8.898, 7.745, 6.456], [1.711, 3.65, 6.097], [1.023, 4.974, 6.708], [5.766, 0.5, 7.297], [2.602, 5.48, 13.74], [10.089, 4.862, 13.368], [5.43, 6.338, 6.173], [4.28, 2.982, 5.894], [5.735, 2.748, 10.662], [6.027, 9.98, 8.548], [9.657, 0.68, 8.228], [9.665, 3.542, 11.131], [5.428, 6.012, 7.788], [2.886, 7.628, 8.024], [1.308, 4.886, 8.31], [3.806, 4.51, 13.31], [0.216, 8.069, 10.946], [9.919, 5.189, 6.516], [6.364, 0.278, 9.918], [10.465, 7.581, 13.817], [6.574, 5.019, 8.424], [10.076, 2.051, 9.022], [5.82, 3.424, 6.101], [1.637, 3.024, 10.267], [6.398, 1.337, 11.165], [3.463, 3.053, 12.591], [0.165, 8.551, 12.526], [6.456, 7.503, 5.743], [3.736, 4.434, 9.749], [9.006, 6.121, 10.988], [7.07, 8.876, 7.957], [4.307, 8.708, 12.605], [5.044, 4.214, 10.676], [6.292, 5.075, 10.006], [10.012, 4.979, 11.784], [3.95, 1.52, 12.898], [9.264, 0.224, 11.163], [3.097, 2.569, 8.133], [2.08, 8.963, 5.938], [1.762, 10.338, 6.768], [2.645, 7.499, 6.419], [8.332, 1.097, 7.418], [2.472, 10.2, 8.212], [7.482, 9.965, 5.597], [10.321, 6.966, 8.467], [2.692, 8.798, 10.463], [4.007, 6.961, 5.73], [10.361, 6.733, 10.144], [5.533, 1.119, 12.525], [2.395, 1.121, 6.013], [9.283, 10.235, 9.558], [0.793, 5.577, 10.875], [0.201, 0.15, 7.097], [9.241, 6.435, 7.346], [7.943, 5.784, 8.037], [0.154, 2.46, 10.47], [3.154, 8.936, 8.946], [9.359, 9.562, 12.308], [2.402, 3.785, 9.08], [5.884, 4.93, 5.445], [5.616, 4.155, 20.539], [5.619, 7.656, 20.532], [8.144, 0.662, 20.733], [5.901, 7.539, 18.379], [8.141, 7.66, 20.73], [4.36, 0.655, 22.116], [2.669, 7.628, 17.872], [9.61, 4.158, 22.128], [2.89, 7.652, 20.723], [1.604, 9.245, 18.916], [6.118, 7.406, 16.399], [0.369, 0.668, 20.534], [7.985, 3.227, 14.662], [8.395, 8.091, 17.596], [4.361, 4.153, 22.121], [7.904, 10.108, 17.226], [1.423, 6.631, 15.036], [5.65, 2.407, 22.496], [8.284, 5.406, 16.227], [0.366, 4.156, 20.545], [9.61, 7.659, 22.117], [9.894, 3.754, 15.181], [8.013, 4.216, 18.142], [3.21, 2.401, 22.55], [4.262, 8.961, 18.119], [6.093, 4.144, 17.038], [0.402, 9.41, 22.479], [4.79, 4.187, 14.534], [1.778, 9.406, 21.012], [0.368, 7.654, 20.534], [2.894, 0.659, 20.725], [3.211, 9.403, 22.537], [2.688, 0.647, 17.208], [0.983, 0.576, 18.313], [6.686, 4.57, 15.114], [9.665, 3.309, 17.243], [8.46, 5.914, 22.549], [9.613, 0.66, 22.119], [5.621, 0.666, 20.537], [1.774, 2.406, 21.024], [2.901, 3.98, 17.266], [5.65, 9.407, 22.483], [1.673, 6.044, 18.872], [7.026, 5.908, 21.021], [4.614, 4.181, 18.382], [8.142, 4.159, 20.742], [6.915, 5.857, 18.935], [3.212, 5.908, 22.547], [7.91, 7.375, 15.622], [7.029, 9.41, 21.02], [0.692, 5.125, 16.089], [0.794, 7.665, 16.855], [4.932, 0.437, 18.492], [7.272, 2.589, 18.964], [4.359, 7.653, 22.111], [1.774, 5.903, 21.024], [8.463, 9.409, 22.548], [0.794, 4.293, 18.129], [0.4, 5.91, 22.495], [7.026, 2.41, 21.026], [4.258, 6.302, 18.373], [6.09, 0.552, 16.94], [6.706, 9.496, 18.896], [4.364, 2.284, 18.759], [9.617, 5.398, 18.675], [7.029, 6.348, 14.077], [9.717, 0.3, 17.539], [7.793, 9.368, 15.39], [8.462, 2.408, 22.555], [5.65, 5.907, 22.488], [0.402, 2.405, 22.498], [2.89, 4.155, 20.739], [2.706, 2.321, 15.939], [3.042, 7.43, 15.889], [4.717, 9.39, 15.168], [0.842, 2.487, 15.112], [6.376, 7.322, 11.818], [1.344, 2.466, 18.906], [1.644, 9.153, 12.816], [3.142, 0.525, 11.903], [10.092, 7.379, 18.542]]}, "structure_after_r2SCAN": {"cell_angstrom": [10.5, 10.5, 28.0], "elements": "Si Si O O O O O Si O O Si O O O Si O O O Si O O Si Si O O O O Si O O O O Si O Si O Si O Si O O O O O Si O Si Si Si O O Si Si O O O O O O Si O O O O O Si O Si Si O Si O O O O Hf O Hf Hf Hf O O O O O O Hf Hf Hf O O O Hf Hf Hf O O O O O Hf O O O O Hf Hf O O Hf O Hf O O O Hf Hf O O O Hf Hf O O Hf O Hf Hf O Hf O Hf O O O O O O O O O O O O In O Ba O Ba O O O In", "tags": "000111010100000011001001000110110001111011011111100000000101101100010110222122122112112112122112112122221111222212121212121111222122111111112222111111111", "positions_angstrom": [[7.484, 8.54, 6.409], [7.099, 0.85, 6.398], [1.597, 6.34, 6.067], [3.826, 1.1, 14.275], [4.868, 5.024, 11.978], [8.026, 1.262, 11.439], [4.735, 9.194, 9.076], [2.946, 9.271, 11.89], [6.748, 2.186, 5.531], [0.148, 1.128, 11.349], [2.865, 2.581, 6.534], [6.34, 3.605, 7.642], [8.898, 7.745, 6.456], [1.711, 3.65, 6.097], [1.023, 4.974, 6.708], [5.766, 0.5, 7.297], [2.629, 5.304, 13.487], [10.291, 4.946, 13.277], [5.43, 6.338, 6.173], [4.28, 2.982, 5.894], [5.777, 2.714, 10.537], [6.027, 9.98, 8.548], [9.657, 0.68, 8.228], [9.719, 3.562, 11.102], [5.428, 6.012, 7.788], [2.886, 7.628, 8.024], [1.308, 4.886, 8.31], [3.87, 4.374, 13.169], [0.097, 8.124, 10.916], [9.919, 5.189, 6.516], [6.462, 0.243, 9.874], [10.212, 7.559, 13.74], [6.574, 5.019, 8.424], [10.076, 2.051, 9.022], [5.82, 3.424, 6.101], [1.667, 3.034, 10.255], [6.453, 1.336, 11.078], [3.577, 2.939, 12.361], [0.053, 8.56, 12.508], [6.456, 7.503, 5.743], [3.771, 4.447, 9.684], [9.032, 6.091, 10.911], [7.07, 8.876, 7.957], [4.266, 8.572, 12.434], [5.065, 4.165, 10.62], [6.322, 5.051, 9.991], [10.086, 5.009, 11.707], [3.967, 1.391, 12.722], [9.286, 0.271, 11.14], [3.097, 2.569, 8.133], [2.08, 8.963, 5.938], [1.762, 10.338, 6.768], [2.645, 7.499, 6.419], [8.332, 1.097, 7.418], [2.472, 10.2, 8.212], [7.482, 9.965, 5.597], [10.321, 6.966, 8.467], [2.587, 8.704, 10.403], [4.007, 6.961, 5.73], [10.363, 6.766, 10.119], [5.54, 0.988, 12.35], [2.395, 1.121, 6.013], [9.299, 10.238, 9.546], [0.852, 5.653, 10.816], [0.201, 0.15, 7.097], [9.241, 6.435, 7.346], [7.943, 5.784, 8.037], [0.19, 2.465, 10.455], [3.154, 8.936, 8.946], [9.327, 9.642, 12.302], [2.418, 3.798, 9.07], [5.884, 4.93, 5.445], [5.788, 3.964, 20.083], [5.79, 7.464, 20.076], [8.315, 0.47, 20.277], [6.068, 7.35, 17.904], [8.312, 7.468, 20.274], [4.531, 0.464, 21.66], [2.83, 7.426, 17.462], [9.781, 3.966, 21.672], [3.061, 7.461, 20.267], [1.752, 9.044, 18.475], [6.339, 7.17, 15.95], [0.541, 0.477, 20.079], [8.123, 3.11, 14.226], [8.576, 7.937, 17.113], [4.533, 3.962, 21.666], [8.036, 9.946, 16.772], [1.423, 6.47, 14.732], [5.821, 2.216, 22.04], [8.464, 5.225, 15.821], [0.537, 3.964, 20.089], [9.781, 7.467, 21.661], [10.014, 3.556, 14.901], [8.164, 4.029, 17.76], [3.382, 2.21, 22.095], [4.423, 8.751, 17.661], [6.285, 3.966, 16.662], [0.573, 9.218, 22.023], [4.867, 4.019, 14.363], [1.95, 9.214, 20.556], [0.539, 7.463, 20.078], [3.065, 0.467, 20.27], [3.382, 9.212, 22.081], [2.901, 0.421, 16.882], [1.119, 0.366, 17.889], [6.836, 4.451, 14.746], [9.802, 3.106, 16.894], [8.632, 5.722, 22.094], [9.785, 0.468, 21.664], [5.792, 0.474, 20.081], [1.945, 2.214, 20.569], [3.042, 3.878, 16.949], [5.821, 9.215, 22.028], [1.823, 5.87, 18.456], [7.197, 5.716, 20.566], [4.808, 4.029, 18.004], [8.313, 3.967, 20.286], [7.069, 5.682, 18.499], [3.383, 5.717, 22.092], [8.192, 7.228, 15.147], [7.2, 9.218, 20.564], [0.823, 4.938, 15.795], [0.895, 7.496, 16.46], [5.045, 0.264, 18.064], [7.439, 2.366, 18.524], [4.53, 7.461, 21.656], [1.945, 5.711, 20.568], [8.634, 9.217, 22.092], [0.954, 4.116, 17.772], [0.572, 5.719, 22.04], [7.197, 2.218, 20.571], [4.42, 6.123, 17.947], [6.212, 0.385, 16.524], [6.878, 9.299, 18.434], [4.522, 2.123, 18.3], [9.763, 5.231, 18.287], [7.227, 6.178, 13.658], [9.873, 0.099, 17.067], [7.864, 9.197, 14.942], [8.633, 2.216, 22.1], [5.821, 5.715, 22.032], [0.573, 2.214, 22.043], [3.062, 3.963, 20.283], [2.852, 2.19, 15.733], [3.129, 7.212, 15.491], [4.846, 9.2, 14.9], [1.005, 2.326, 14.802], [6.383, 7.299, 11.623], [1.508, 2.251, 18.454], [1.601, 8.989, 12.809], [3.091, 0.397, 11.78], [10.211, 7.204, 18.136]]}, "run_times": ["melt and quench of 2 cells with the learned potential PET-MAD, 64 runs (153 atoms): 2,117 to 4,718 s each on 4 vCPUs (AMD EPYC, Intel Xeon).", "r²SCAN relaxation, 128 runs (153 atoms): 93 to 873 s each on 16 vCPUs (AMD EPYC, Intel Xeon).", "HSE06 single point, 4 runs (153 atoms): 339 to 853 s each on 16 vCPUs (AMD EPYC, Intel Xeon)."]}